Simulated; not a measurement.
{"step": "Si2H6* + I* → SiH3SiH2* + HI*", "covered_by": "I*, 6 in the cell, or 5.3 a nm²", "face": "Mo(110)", "about": "Part of a network of reactions for the thermal atomic layer deposition of Mo on itself. The slab was cut from the crystal at rev-vdW-DF2's lattice (a = 3.149 Å), and is 6.7 Å thick, with its lowest 50% of atoms held. In rev-vdW-DF2's tests of this slab with Cl, CO and an adatom, a finer k-mesh than the energies' moved an energy of adsorption by up to 0.03 eV (1.5%), a wider cell (where the site was the same) by 0.02 eV (0.8%), and more held layers by 0.02 eV (0.9%), where the percentages are of those energies' mean size. ", "method": "Plane-wave PAW DFT in our DFT code. rev-vdW-DF2 made the structures and vibrations, from starts that learned potentials proposed, and r²SCAN+rVV10, optB88-vdW and RPBE are single points on those structures. optB88-vdW is close kin to rev-vdW-DF2, so their agreement shows little. RPBE has no dispersion, so it binds large fragments too weakly, to the slab and to each other. A star marks what is adsorbed. Energies are electronic, with no zero-point energy unless they say so. PET-MAD ran with D3 dispersion. The slab is Mo64, with its lowest 32 atoms held, in a cell of 1.12 nm² by 27.5 Å, with a dipole correction. Its k-mesh is 2×2 shifted for structures and 3×3 for energies, which are extrapolated from a Gaussian smearing of 0.2 eV. Each energy had a search for lower electronic states. rev-vdW-DF2's also tested for a magnet, and the other methods have spin only where it found one. In a bond or a structure the slab's atoms are marked (s) and the layer's (l), and z is from the slab's highest atom under the layer alone. Atoms count as bonded within 1.22 times the sum of their covalent radii plus 0.1 Å, and hollows of different stacking aren't told apart. Wavenumbers are with the slab held still, so by the reduced mass the stretch of a bond to one of its atoms is too low, by up to about half where that atom is much the lighter. The layer is held still too, so the stretch of a heavy atom's bond to one of its light atoms can be several times too low. The layer's copies are spectators, and whatever the equation names is added to them. Every structure has that same count, which stay whole on the slab but are arranged anew, and its energy is taken against the layer alone, as its own search arranged it, which needn't be the lowest way. What is added can squeeze the spectators into the rest of a small cell, which can cost more than on a wide face at this coverage. Only a metal atom that is added, bare or in a complex, may bond to spectators, and not if one of its ligands is their like. Any other bond to one counts as another species, and so as another step. Whether such a layer would form, or last at a process's temperature, isn't tested here. Each reactant and product is at its lowest found, in a cell of its own with the whole layer. But Si2H6* was sought by landing the free molecule, so a lower form may lie behind a barrier. A path may pass through such a form, and the values still count from the given one.", "the_layer_alone_in_rev-vdW-DF2": {"copies_by_their_bonds": {"I to 3 Mo": 6}}, "search": "The learned potential PET-MAD began 36 scans and 80 guesses with the bonds half made, and refined the lowest.", "known_errors": ["Against 15 barriers of small molecules on Ru, Rh, Ir and NiAl, derived from measurements (three are those of functionals that match molecular beams, one of them RPBE), the mean absolute error was 0.41 eV (46% of the mean size) in rev-vdW-DF2, 0.50 (55%) in r²SCAN+rVV10, 0.35 (39%) in optB88-vdW and 0.16 (18%) in RPBE. On average rev-vdW-DF2 put the 7 from the gas 0.56 eV (77%) too low, the 5 splittings on the surface 0.29 eV (31%) too low and the 3 recombinations 0.28 eV (22%) too high. In rev-vdW-DF2, 29 differences between them of over 0.2 eV (0.87 on average) were 58% off, and 86% had the right sign. So rev-vdW-DF2 missed our pass mark (0.2 eV and 25%, with differences under 50% off and 85% right in sign). RPBE met it. Trends between faces are barely tested. No measured case had a halogen, a precursor or a large ligand, or was on Mo or a silicide.", "That check is of clean faces. Among spectators only two values were checked, water's binding among O on Ru and CO's barrier to burning among O on Rh (with 0.44 of a layer, against the measured 0.5), and the mean absolute error was 0.18 eV (20% of the mean size) in rev-vdW-DF2, 0.33 (37%) in r²SCAN+rVV10, 0.18 (21%) in optB88-vdW and 0.27 (30%) in RPBE. These are too few for a pass.", "A lower arrangement may exist. A fragment that is no step's reactant has seldom had such a start.", "Of 161 random states and tops on covered faces, a search twice as long from another seed found one lower by over 0.1 eV for 29 (18%), by 1.12 eV at most, and only a higher one for 25. It found one for 1 of the 2 that had none.", "In 14 random cases with no spin in the narrower cells, VASP's r²SCAN+rVV10 gave the saddles' heights over their two ends within 0.008 eV of this program's on average (1.0% of their mean size), and 0.04 eV at worst."], "outcome": "Its barrier is unknown, which doesn't show that the step is slow. The search with the potential found no path from these reactants to these products. That may mean that the layer leaves it no room or reacts with it, or only that the search failed.", "doubts": ["Some of these results are doubtful; see the notes after them."], "notes_on_the_results": {"doubts": ["In rev-vdW-DF2 3 of 5 starts of Si2H6* didn't stay as they were. The lowest of those became SiH3SiH2* + H*, 1.22 eV below the given state, which may be short-lived.", "On PET-MAD 33 of 56 starts of Si2H6* broke up, so it may split where it reaches the slab, as most of those starts put it in a ready hole in the layer. Its state is only the lowest that stayed whole.", "In rev-vdW-DF2 1 of 5 starts of HI* on the clean face didn't stay as they were. The lowest of those became H* + I*, 2.49 eV below the given state, which may be short-lived.", "In rev-vdW-DF2 1 of 5 starts of SiH3SiH2* didn't stay as they were. The lowest of those became SiH3* + SiH2*, 0.05 eV above the given state, which may be short-lived."]}, "run_times": ["a search for a fragment's layers with the learned potential PET-MAD (74 atoms): 528 s on 16 vCPUs (AMD EPYC).", "anneals by molecular dynamics, and relaxations with a learned potential, and not DFT (70 atoms): 91 s on one shared H100.", "relaxations with a learned potential, and not DFT (70 atoms): 1 s on one shared H100.", "rev-vdW-DF2 relaxation of a slab in our DFT code, 4 runs (70 atoms): 46 to 75 s each on 16 vCPUs (AMD EPYC).", "rev-vdW-DF2 single point on a slab in our DFT code, with a search for lower electronic states (70 atoms): 257 s on 16 vCPUs (AMD EPYC).", "a search for a fragment's poses with the learned potential PET-MAD (72 atoms): 119 s on 16 vCPUs (AMD EPYC).", "a search for a fragment's poses among spectators with the learned potential PET-MAD (78 atoms): 385 s on 16 vCPUs (Intel Xeon).", "a search for a step's saddles with the learned potential PET-MAD (79 atoms): 740 s on 16 vCPUs (AMD EPYC)."]}